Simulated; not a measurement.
{"material": "amorphous In₂O₃", "defect": "interstitial Na", "method": "These results are calculated by density functional theory, in the hybrid HSE06 unless a key names another functional. The film is modelled by 6 periodic cells, with no surface, which were chosen from 8 for a low energy and a wide gap. First the learned potential PET-MAD-S 1.6 quenched them from the melt at about 60 K/ps, with springs to keep hot anions from pairing. r²SCAN then aged each by keeping whichever of over 100 local disturbances lowered it, and r²SCAN+rVV10 relaxed it to zero stress. Plain r²SCAN then relaxed its atoms once more. Each site is a random hollow of a cell. The film only relaxes about the defect, and isn't melted or annealed with it, so an impurity that was there during growth may be bonded otherwise. The search can move the defect by a bond or more, and to another place at each charge. Our plane-wave PAW DFT code relaxed each charge at fixed volume and spin, first in r²SCAN (500 eV) from distorted starts and from the neighbouring charges' structures, and then in HSE06 (450 eV) from the best of those, at the k-point (¼, ¼, ¼), with Γ too for the band edges. Spin–orbit coupling and zero-point motion are left out. Charged cells have Kumagai and Oba's correction, and vertical levels that of Gake et al., both in our own code, with the film's dielectric constants from perturbation theory in r²SCAN, at Γ in one to three of its cells.", "known_error": "In our tests, mostly on vacancies, H and main-group guests in oxides and nitrides, a site's thermodynamic level in HSE06 moved by 0.05 eV in VASP at the same structures (root mean square), by 0.2 in a cell four times as large, and by 0.2 with 60% more starts, which moved a mean of six sites by 0.1. Most hardly moved, and a few by 1 eV or more. Those starts moved HSE06's vertical levels by 0.4 eV, and formation energies in both HSE06 and r²SCAN by 0.2, apart from two sites in Si₃N₄. Where we compared them, HSE06's gaps of such cells lay from about 1.5 eV under measured ones (SiO₂ and AlN) to about 1 over (Nb₂O₅), so whether a level near an edge is in a real film's gap isn't settled.", "check_against_measurements": "In HSE06, eleven vertical levels in amorphous oxides were 0.9 eV from measured absorption, photoemission and detrapping energies (root mean square), which misses our bar of 0.6, though an absorption also has the attraction that these leave out. The error in a change was 1.2 eV, against 2.1 for predicting none. HSE06's thermodynamic levels in two silicate glasses failed against redox potentials in melts: under 80% of pairs were in order, and changes were worse than predicting none. A melt compensates each charge and these cells don't, and the errors follow the defect's charge, by about 1 eV for each unit.", "definitions": "A level is the Fermi level at which two relaxed charges are equal in energy, whatever barrier lies between them. A vertical level keeps the atoms of its first charge, and has no attraction between electron and hole. Each method's edges are its own highest filled and lowest empty levels of the same cell with nothing added. They can be tail states, and they and the film's own traps can lie on the miscoordinated atoms that a fast quench leaves. U is the level at which a charge gains an electron less that at which it loses one. It is given only at sites where every carrier is on or beside the defect, and the spin on the Na changes in both steps with no bond between anions made or broken, so its mean needn't be the difference of the mean levels. A carrier counts as spread if under about half of it lies in a sphere of 15 atoms' volume. So small a cell can't hold a shallow, hydrogen-like state. A state with no unpaired electron is spin-restricted. Each method has its own state of each charge, which is the lowest that it found, except that one with a spread carrier has to be 0.7 eV lower to count, and one with a carrier trapped elsewhere 0.5 eV. Charges that weren't tried can be lower, as the film itself can trap further carriers. A bond is any contact within 0.45 Å of the covalent radii's sum that no third atom bridges at over 80°. Formation energies have the Fermi level at the method's own valence edge, and exchange atoms with bcc Na. They leave out what the glass itself gained, where undoing the defect shows a gain. If the Na held all the change, its formal valence would be the charge. An atom's spin or share is that in its Voronoi cell.", "charges_tried": ["+1", "0"], "site": "4 of 6", "place_angstrom": [1.5, 3.57, 1.65], "the_host_cells_atoms_by_number_of_bonds_in_r2scan": {"In": {"5": 16, "6": 25, "7": 1}, "O": {"3": 15, "4": 48}}, "structure_before_relaxing_made_from_the_r2scan_host": {"lattice_angstrom": [[11.065, -0.025, -0.082], [-0.024, 11.405, -0.085], [-0.082, -0.088, 11.053]], "positions_angstrom": {"In1": [8.84, 1.53, 5.08], "In2": [5.05, 3.74, 8.71], "In3": [10.46, 8.5, 9.75], "In4": [7.04, 4.01, 0.15], "In5": [0.55, 2.25, 2.66], "In6": [8.77, 4.31, 2.78], "In7": [9.03, 1.55, -0.04], "In8": [5.13, 9.48, 7.34], "In9": [0.95, 8.67, 1.76], "In10": [2.78, 7.56, 5.02], "In11": [10.3, 5.1, -0.12], "In12": [3.5, 0.3, 2.47], "In13": [4.04, 6.33, 2.35], "In14": [6.45, 11.08, 4.79], "In15": [0.79, 10.84, 4.86], "In16": [10.57, 0.5, 8.07], "In17": [8.68, 9.42, 6.64], "In18": [0.68, 5.56, 2.95], "In19": [6.05, 3.69, 5.42], "In20": [9.14, 5.66, 5.47], "In21": [1.12, 0.3, 11.08], "In22": [3.44, 1.23, 5.98], "In23": [7.94, 6.73, 8.48], "In24": [7.13, 9.77, 10.16], "In25": [9.36, 10.49, 2.14], "In26": [3.61, 3.4, 1.03], "In27": [8.83, 3.24, 8.22], "In28": [1.51, 9.59, 7.67], "In29": [0.26, 3.2, 5.63], "In30": [6.09, 9.17, 1.9], "In31": [4.16, 6.69, 7.74], "In32": [2.34, 1.89, 8.66], "In33": [6.37, 7.32, 4.93], "In34": [6.74, 1.19, 2.37], "In35": [3.03, 4.42, 5.59], "In36": [4.85, 0.81, 10.42], "In37": [8.91, 7.4, 1.44], "In38": [6.61, 1.07, 7.85], "In39": [2.28, 6.29, -0.33], "In40": [5.52, 6.6, 10.56], "In41": [0.46, 5.95, 7.73], "In42": [3.27, 9.35, 10.58], "O43": [2.46, 5.11, 1.43], "O44": [6.79, 9.26, 5.71], "O45": [5.92, 10.83, 8.83], "O46": [1.77, 0.32, 7.19], "O47": [2.2, 1.81, 1.49], "O48": [1.46, 8.16, 10.7], "O49": [3.85, 5.66, 9.51], "O50": [8.24, 0.14, 3.56], "O51": [5.25, 4.88, 1.05], "O52": [11.07, 9.81, 3.15], "O53": [3.38, 8.84, 8.47], "O54": [11.06, 6.64, 1.18], "O55": [1.44, 3.82, 3.94], "O56": [8.21, 5.45, 1.16], "O57": [10.47, 10.43, 6.42], "O58": [7.01, 3.02, 7.22], "O59": [8.24, 7.32, 6.39], "O60": [6.63, 5.13, 9.47], "O61": [3.58, 2.87, 10.08], "O62": [9.71, 6.15, 3.46], "O63": [7.8, 11.31, 0.62], "O64": [2.48, 11.9, 4.15], "O65": [3.86, 5.81, 4.33], "O66": [0.76, 5.15, 9.63], "O67": [1.99, 7.34, 3.07], "O68": [10.56, 0.79, 1.21], "O69": [7.02, 8.07, 0.27], "O70": [0.31, 10.41, 9.38], "O71": [11.19, 5.28, 5.73], "O72": [10.65, 3.9, 1.74], "O73": [10.04, 2.18, 6.87], "O74": [2.97, 0.06, 9.98], "O75": [0.15, 7.96, 7.95], "O76": [4.93, 11.21, 6.18], "O77": [8.68, 1.02, 8.98], "O78": [7.92, 2.69, 1.58], "O79": [5.33, 7.76, 3.17], "O80": [5.12, 10.16, 11.28], "O81": [4.01, 7.57, 0.57], "O82": [4.88, 1.68, 1.44], "O83": [0.49, 1.75, 9.63], "O84": [9.27, 5.19, 7.66], "O85": [5.41, 10.93, 2.96], "O86": [4.22, 2.85, 4.88], "O87": [8.98, 3.46, 10.27], "O88": [7.91, 0.17, 6.43], "O89": [4.85, 4.81, 6.9], "O90": [4.44, 1.85, 7.85], "O91": [9.27, 6.75, 10.09], "O92": [8.03, 8.84, 2.69], "O93": [10.06, 9.13, 0.68], "O94": [2.37, 6.24, 6.73], "O95": [9.25, 3.55, 4.64], "O96": [10.9, 1.33, 4.36], "O97": [4.63, 7.86, 6.05], "O98": [5.95, 7.7, 8.6], "O99": [6.3, 2.27, 9.95], "O100": [6.77, 1.96, 4.41], "O101": [7.1, 5.35, 4.65], "O102": [8.53, 9.07, 8.74], "O103": [2.01, 3.03, 6.82], "O104": [2.29, 10.34, 1.26], "O105": [1.96, 9.29, 5.66], "Na106": [1.5, 3.57, 1.65]}}, "gap_in_hse06_ev": 2.11, "gap_in_r2scan_ev": 1.12, "levels": [{"charges": "+1/0", "above_valence_edge_in_hse06_ev": null, "below_conduction_edge_in_hse06_ev": null, "notes_on_hse06": ["Here there is no value, as a carrier is spread over the cell at charge 0."]}], "states_in_hse06": [{"charge": "+1", "unpaired_electrons": 0, "lowest_of_the_charges_tried_at_fermi_levels": "throughout the gap", "formation_energy_in_r2scan_ev": -3.18, "correction_included_in_hse06_ev": 0.22, "bonds_of_the_added_Na": "O at 2.16, O at 2.25, O at 2.43, O at 2.46, O at 2.48, O at 2.60 Å", "unpaired_electrons_tried_in_either_method": [0], "starts": {"HSE06": 1, "r²SCAN": 6}, "largest_force_ev_per_angstrom": 0.009, "relaxed_positions_of_atoms_that_moved_over_0.15_angstrom": {"In6": [8.9, 4.25, 2.71], "In11": [10.11, 5.28, -0.18], "In26": [3.76, 3.4, 1.03], "In32": [2.42, 1.75, 8.61], "In37": [8.91, 7.42, 1.59], "O61": [3.36, 3.03, 10.06], "O91": [9.2, 6.85, 9.99], "O99": [6.18, 2.33, 10.01], "Na106": [1.18, 3.43, -0.17]}}, {"charge": "0", "unpaired_electrons": 1, "carriers": "some spread over the cell", "bonds_of_the_added_Na": "O at 2.16, O at 2.26, O at 2.42, O at 2.46, O at 2.47, O at 2.59 Å", "atoms_with_most_spin": [{"atom": "In26", "spin": 0.02, "from_the_added_atom_angstrom": 2.8, "bonds": "O at 2.07, O at 2.13, O at 2.13, O at 2.14, O at 2.23 Å"}], "other_minima": [{"uncorrected_energy_over_this_in_hse06_ev": 0.11, "unpaired_electrons": 1}], "unpaired_electrons_tried_in_either_method": [1], "starts": {"HSE06": 3, "r²SCAN": 13}, "largest_force_ev_per_angstrom": 0.012, "relaxed_positions_of_atoms_that_moved_over_0.15_angstrom": {"In6": [8.9, 4.25, 2.71], "In11": [10.12, 5.28, -0.18], "In26": [3.77, 3.4, 1.04], "In32": [2.42, 1.75, 8.62], "In37": [8.91, 7.42, 1.6], "O61": [3.36, 3.03, 10.06], "O91": [9.21, 6.85, 9.98], "Na106": [1.19, 3.43, -0.17]}}]}